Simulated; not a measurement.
{"formula": "LaMg3Al2", "space_group": "Immm", "property": "optical response and colour of a metal", "method": {"name": "r²SCAN", "program": "dft", "known_error": "In our tests on 21 metals, its reflectance near 633 nm missed the measured one by 4 percentage points in the median, but by 19 to 28 in copper, TiN and AuAl₂, and in an earlier test by 38 in VN."}, "notes": ["The spectrum is that of independent particles, without local fields or spin–orbit coupling. The free electrons' damping isn't calculated, but taken as 0.1 eV. The transitions between bands are smeared by 0.1 eV, and their lifetimes, which would smooth peaks and dips, are left out.", "A reflectance is a flat surface's at normal incidence, and the colour is that of its mirror reflection in daylight. They and ε are means over polarisations. The film is free-standing and has that mean ε, and the sunlight is AM1.5G. The sphere is far smaller than the wavelength, and a value for a range is a mean over photon energy.", "r²SCAN misplaces the f levels of La, so the transitions from or to them are unreliable.", "The lowest plasmon is taken as the first energy at which ε₁ rises through zero with an ε₂ under 2, or under 5 if that zero is sharp. The strongest peak of energy loss can lie far higher. Over 8 eV ε₁ often grazes zero, so the plasmon can be many eV wide, and another zero could have counted. Its energy hasn't been tested against measurement."], "structure": {"cell": {"a": 4.689, "b": 8.497, "c": 14.692}, "sites": [["La", "4i", 0, 0, 0.1329], ["Mg", "4g", 0, 0.3329, 0], ["Mg", "8l", 0, 0.1937, 0.3339], ["Al", "4h", 0, 0.3512, 0.5], ["Al", "4j", 0.5, 0, 0.3045]], "relaxed_in": "r²SCAN", "starting_structure": "a calculated one from the Alexandria database"}, "values": {"unscreened_plasma_energy_of_free_electrons_eV": 2.42, "polarisation_of_plasmon_and_onset": "none, as they are those of the mean ε", "lowest_plasmon_eV": 12.01, "interband_onset_eV": null, "reflectance_percent": {"450 nm": 65, "550 nm": 69, "633 nm": 65, "650 nm": 65}, "permittivity_at_633_nm": {"ε1": -6.8, "ε2": 35}, "interband_ε2": {"0.5 eV": 40, "0.75 eV": 43, "1 eV": 40, "1.25 eV": 38, "1.5 eV": 38, "2 eV": 33, "3 eV": 12, "5 eV": 4.3}, "plasmonic_quality_−ε1/ε2_at_633_nm": 0.2, "colour_CIELAB": {"L*": 86, "a*": -3, "b*": 2, "C*": 3}, "sunlight_absorbed_by_an_opaque_piece_percent": 37, "daylight_through_a_10_nm_film_percent": 15, "width_of_hyperbolic_range_eV": 0.0, "absorption_of_a_small_sphere_in_water_um2_per_um3": {"400 to 700 nm": 13, "700 to 1350 nm": 3.4}, "mean_interband_ε2_from_800_to_2500_nm": 40}, "ground_state": {"method": "r²SCAN", "program": "dft", "energy_above_hull_meV_per_atom": 88, "magnetic_order": "none"}, "notes_on_the_results": {"notes": ["The free electrons' plasma energy is 2.42 eV (2.4 along a, 2.5 along b and 2.4 along c). The mean ε₁ first rises through zero at 0.31 eV, but with an ε₂ of 61 that is too damped to count as a plasmon. The lowest zero that is sharp, or has little loss, is the plasmon at 12.01 eV.", "The mean ε₂ of the transitions between bands is already over 1 at 0.3 eV, the lowest energy that is looked at, so no onset is given. A clear window, in which it stays under 1 just above the plasmon, is looked for only where the plasmon lies under 5 eV.", "At 633 nm, depending on the polarisation, it reflects 67% along a, 68% along b and 61% along c, a contrast of 7 points.", "The absorption of a small sphere of it in water has no strong, clear peak between 0.5 and 5 eV, but rises to 113 μm² per μm³ by 5 eV. The sphere's plasmon needs ε₁ near −3.5 and a small ε₂.", "From 1.67 eV to 1.82 eV, ε₁ is negative for one polarisation and positive for another. But to count as hyperbolic it has to be larger in size than ε₂ in both, and no such range is 0.05 eV wide. Within that stretch it comes nearest at 1.79 eV, where ε is 1.7 + 38i along a, 0.36 + 41i along b and −1.1 + 31i along c."]}, "run_times": {"this_property": ["r²SCAN single point with independent-particle optics (12 atoms, 225 k-points, 154 bands, k·p interpolation between the k-points): 2.8 min on 4 vCPUs (AMD EPYC)."]}}